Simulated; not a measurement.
{"formula": "LaGaOSe2", "space_group": "Pca2_1", "property": "lattice thermal conductivity", "of": {"temperature_K": 300}, "method": {"name": "the phonons' Boltzmann equation with three-phonon, four-phonon and isotope scattering, and wave-like tunnelling between branches, on forces from r²SCAN", "program": "The DFT code, phono3py 4.13 and FourPhonon 1.3, with our own scripts for the force constants", "known_error": "In our test of r²SCAN near 300 K on 44 crystals that are bonded in three dimensions, it lay typically 13% above single crystals' measured values and 50% above polycrystals', and one in ten was off by a factor of 2."}, "notes": ["The crystal is taken as perfectly ordered, and any mixing of its elements on one kind of site, as in a solid solution, would usually lower the conductivity, and greatly if their masses differ widely.", "The conductivity is a mean over directions, for the perfect lattice as it is at 0 K, whether or not that survives to this temperature.", "The force constants were fitted to the forces in 70 randomly displaced supercells, with Born charges found by perturbation theory with r²SCAN.", "The strongest bonds set the cubic forces' share, which says little of a loosely held atom.", "The carriers' medians are weighted by the heat that each mode carries, and that of the free path needn't be the product of the other two. These medians follow whichever modes still carry the heat, so more scattering can raise them.", "The carriers' speed along a direction is only its part that way, and the figures that name no direction are of the mean.", "Branches are counted from the lowest at each wavevector.", "The phonons' mesh has 405 wavevectors, and a listed mode's share of the heat is that of all its equivalent wavevectors together. The modes nearest Γ also stand for the longer waves that the mesh misses, so their shares, and those of the lowest frequencies, depend on the mesh.", "Tunnelling between branches is in the conductivity, and is left out of the shares of the heat and of the medians.", "An element's sites are numbered in the order in which the structure lists them.", "Wavevectors q are in the reciprocal axes of the conventional cell.", "The remaining notes are on the crystal's structure and ground state.", "The gap in r²SCAN is typically 20 to 30% too narrow, by our tests."], "structure": {"cell": {"a": 6, "b": 12.294, "c": 5.978}, "sites": [["La", "4a", 0.0025, 0.0953, 0], ["Ga", "4a", 0.0787, 0.3985, 0.4099], ["O", "4a", 0.2507, 0.9986, 0.7469], ["Se", "4a", 0.0068, 0.7795, 1.0021], ["Se", "4a", 0.0279, 0.4155, 1.0062]], "relaxed_in": "r²SCAN", "starting_structure": "a calculated one from the Materials Project"}, "values": {"conductivity_W_per_m_K": 3.9, "conductivity_by_axis_W_per_m_K": {"a": 4.5, "b": 2.1, "c": 5.2}, "isotopically_pure_conductivity_W_per_m_K": 4.0, "conductivity_in_100_nm_grains_W_per_m_K": 2.7, "conductivity_by_axis_within_one_100_nm_grain_W_per_m_K": {"a": 3.2, "b": 1.2, "c": 3.8}, "frequency_below_which_heat_is_carried_in_100_nm_grains_cm-1": {"50%": 58, "90%": 261}, "percent_of_heat_by_the_lowest_three_branches_in_100_nm_grains": 49, "lattice_thermal_diffusivity_mm2_per_s": 2.3, "isochoric_heat_capacity_MJ_per_m3_K": 1.73, "heat_carriers": {"median_free_path_nm": 32, "median_speed_km_per_s": 2.0, "median_lifetime_ps": 18, "percent_of_heat_capacity_that_carries_half_the_heat": 2.0}, "heat_carriers_along_the_best_direction": {"median_speed_km_per_s": 1.5, "median_lifetime_ps": 17, "percent_of_heat_capacity_that_carries_half_the_heat": 1.7}, "heat_carriers_along_the_worst_direction": {"median_speed_km_per_s": 1.5, "median_lifetime_ps": 27, "percent_of_heat_capacity_that_carries_half_the_heat": 0.24}, "frequency_below_which_heat_is_carried_cm-1": {"50%": 48, "90%": 166}, "percent_of_heat_by_frequency_cm-1": {"0 to 50": 51, "50 to 100": 34, "100 to 150": 4, "150 to 200": 2, "200 to 250": 2, "250 to 300": 2, "300 to 350": 3, "over 350": 2}, "percent_of_heat_by_branch": {"1": 23, "2": 19, "3": 19, "4": 7, "5": 6, "6": 4, "7 to 60": 21}, "modes_that_carry_the_most_heat": [{"branch": 3, "at": "q = (0, 1/5, 0)", "equivalent_wavevectors": 2, "frequency_cm-1": 19, "speed_km_per_s": 3.5, "lifetime_ps": 120, "percent_of_heat": 3.0}, {"branch": 1, "at": "q = (1/9, 0, 0)", "equivalent_wavevectors": 2, "frequency_cm-1": 14, "speed_km_per_s": 2.3, "lifetime_ps": 150, "percent_of_heat": 1.9}, {"branch": 3, "at": "q = (0, 0, 1/9)", "equivalent_wavevectors": 2, "frequency_cm-1": 28, "speed_km_per_s": 4.4, "lifetime_ps": 38, "percent_of_heat": 1.8}, {"branch": 1, "at": "q = (0, 0, 1/9)", "equivalent_wavevectors": 2, "frequency_cm-1": 14, "speed_km_per_s": 2.3, "lifetime_ps": 140, "percent_of_heat": 1.7}, {"branch": 3, "at": "q = (1/9, 0, 1/9)", "equivalent_wavevectors": 4, "frequency_cm-1": 34, "speed_km_per_s": 3.5, "lifetime_ps": 32, "percent_of_heat": 1.6}, {"branch": 3, "at": "q = (0, 1/5, 1/9)", "equivalent_wavevectors": 4, "frequency_cm-1": 34, "speed_km_per_s": 3.9, "lifetime_ps": 26, "percent_of_heat": 1.6}, {"branch": 1, "at": "q = (1/9, 1/5, 1/9)", "equivalent_wavevectors": 8, "frequency_cm-1": 22, "speed_km_per_s": 2.1, "lifetime_ps": 52, "percent_of_heat": 1.5}, {"branch": 3, "at": "q = (1/9, 1/5, 1/9)", "equivalent_wavevectors": 8, "frequency_cm-1": 40, "speed_km_per_s": 3.2, "lifetime_ps": 21, "percent_of_heat": 1.4}], "heat_capacity_weighted_anharmonic_linewidth_percent_of_frequency": 1.6, "cubic_forces_at_classical_thermal_displacements_percent_of_harmonic": 17, "four_phonon_percent_of_heat_carrying_phonons_scattering": 6, "tunnelling_percent_of_conductivity": 4}, "ground_state": {"method": "r²SCAN", "program": "dft", "energy_above_hull_meV_per_atom": 0, "magnetic_order": "none"}, "notes_on_the_results": {"notes": ["The conductivity would be 7% higher without four-phonon scattering, and unchanged in the relaxation-time approximation.", "Our own correction for the longest sound waves, which phono3py's mesh samples poorly, gives 10% of the conductivity.", "The grains' walls are taken to scatter every phonon. The conductivity in grains includes 0.17 W/(m K) of tunnelling, which was calculated again with the walls' scattering added to the modes' widths. The values by axis within one grain include tunnelling.", "Tunnelling isn't calculated again for the mean values without four-phonon scattering and with one isotope of each element, but is held at 0.17 W/(m K).", "By the fitted force constants, the lowest optical mode at Γ is 45 cm⁻¹, moving the atoms mostly along a, with 41% of its kinetic energy on La, 31% on Se (29% on Se2) and 25% on Ga; and the lowest mode of the waves that double the cell, at q = (0, 1/2, 0), is 29 cm⁻¹, moving the atoms mostly along c, with 72% of its kinetic energy on La and 19% on Se (18% on Se1). Under 40 cm⁻¹ the fit can be off by tens of cm⁻¹, and can hide a weak instability. A mode can be low because its atoms are heavy, so these shares needn't show which atom is held most loosely.", "A separate calculation of its harmonic spectrum, by frozen waves, found no imaginary mode at its own wavevectors."]}, "run_times": {"this_property": ["Drawing of randomly displaced supercells: 2 s on 4 vCPUs (AMD EPYC).", "r²SCAN single point, 52 runs: from 13 s (80 atoms, 2 k-points) to 54 s (100 atoms, 6 k-points) on 16 vCPUs, summing to 18 min.", "r²SCAN single point, 22 runs: from 28 s (60 atoms, 2 k-points) to 59 s (100 atoms, 1 k-point) on 4 vCPUs (AMD EPYC), summing to 15 min.", "r²SCAN DFPT permittivity and Born charges with their ground state (20 atoms, 48 k-points, further k-points of its own for the field's response): 58 s on 16 vCPUs (AMD EPYC).", "phono3py and FourPhonon, phonon Boltzmann transport with three-phonon scattering and randomly sampled four-phonon processes, after a fit of force constants to given forces (20 atoms, 405 three-phonon q-points): 5.7 min on 16 vCPUs (Intel Xeon).", "Together these used 7.5 vCPU-hours."]}}